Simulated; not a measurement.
{"formula": "Mg2CuZn2", "space_group": "Pmmn", "property": "orbital make-up of the electronic states", "method": {"name": "r²SCAN, with Löwdin's projections of the states", "program": "our DFT code", "known_error": "In our tests on 61 crystals, our DFT code and VASP agreed within 0.05 eV on a centre and 1 point on a share nine times in ten, but another choice of orbitals often changes a share by 10 to 60% of itself, and typically moves a centre by 0.1 eV, or by 0.3 for an early metal's d and 0.7 for a metal's p."}, "notes": ["Our DFT code projects the states on free atoms' orbitals, made orthogonal by Löwdin's method, and our own script averages over energy, so counts and shares are approximate.", "A shell's centre is the mean energy of the middle 80% of its filled states, over all its element's atoms, and its marks are the means around their 10% and 90% points. Its count includes its share of the bonds, so a formally empty shell has one too.", "In our tests against measurement (in arXiv:1505.05245 and arXiv:2007.11150), r²SCAN put the d states of Zn and Cd 1.6 to 3.2 eV too high.", "Energies are from the Fermi level, and states are counted down to −12 eV, or −17 for Zn 3d. A shell may have gaps between its marks, so its centre is a mean and needn't be a level. Weight in a distant band can pull a mark far out, and the centre too.", "Densities of states are of both spins, and are converged to about 5%, except beside narrow peaks and in dips. Those at the Fermi level are averaged over about 0.1 eV, so beside a steep edge they take in its tail."], "caution": "Some of these results are doubtful; see the notes after them.", "structure": {"origin_choice": 2, "cell": {"a": 3.094, "b": 4.304, "c": 12.049}, "sites": [["Mg", "2a", 0.25, 0.25, 0.1932], ["Mg", "2b", 0.25, 0.75, 0.5731], ["Cu", "2a", 0.25, 0.25, 0.8365], ["Zn", "2b", 0.25, 0.75, 0.0002], ["Zn", "2b", 0.25, 0.75, 0.3357]], "relaxed_in": "r²SCAN", "starting_structure": "a calculated one from the Alexandria database"}, "values": {"filled_shells": {"Cu 3d": {"electrons_per_atom": 9.8, "centre_eV": -3.4, "lower_mark_eV": -4.1, "upper_mark_eV": -2.7}, "Zn 3d": {"electrons_per_atom": 10.0, "centre_eV": -7.58, "lower_mark_eV": -8.1, "upper_mark_eV": -7.3}}, "states_at_the_fermi_level_per_eV_per_atom": 0.27, "mean_states_per_eV_per_atom_in_ranges_from_the_fermi_level": {"−1.5 to 0 eV": 0.33, "−0.3 to 0 eV": 0.29, "0 to 0.3 eV": 0.25, "0 to 1.5 eV": 0.22}, "shares_at_the_fermi_level_percent": {"Cu 3d": 4, "Zn 3d": 1, "the rest": 96}, "states_at_the_fermi_level_per_eV_per_atom_of_its_element": {"Cu 3d": 0.047, "Zn 3d": 0.004}}, "ground_state": {"method": "r²SCAN", "program": "our DFT code", "energy_above_hull_meV_per_atom": 96, "magnetic_order": "none"}, "notes_on_the_results": {"notes": ["Within 1.5 eV of the Fermi level the density of states, per eV and atom and averaged over about 0.1 eV, is highest (0.35) at −0.70 eV. Within 1.5 eV of the Fermi level it is lowest (0.17) at +1.10 eV.", "The rest of the states lies in shells that aren't named, such as most elements' outer s, or in no orbital, as between the atoms. At the Fermi level it is so large that the named shells are a poor description. Most metals' empty p shells aren't projected on, so their neighbours' counts and shares take in part of that weight.", "The remaining notes are on the crystal's structure and ground state.", "The crystal's relaxation began in space group P2_1/m with 10 atoms in the primitive cell, and ended within 0.03 Å of the higher symmetry of space group Pmmn."]}, "run_times": {"this_property": ["Our DFT code, r²SCAN single point with density of states (10 atoms, 264 k-points, 1,890-point k-mesh for the density of states): 49 s on 16 vCPUs (Intel Xeon)."]}}